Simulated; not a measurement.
{"formula": "CsTbS2", "space_group": "R-3m", "property": "lattice thermal conductivity", "of": {"temperature_K": 600}, "method": {"name": "the phonons' Boltzmann equation with three-phonon, four-phonon and isotope scattering, and wave-like tunnelling between branches, on forces from r²SCAN+rVV10", "program": "Our DFT code, phono3py 4.13 and FourPhonon 1.3, with our own scripts for the force constants", "known_error": "In our test of r²SCAN near 300 K on 44 crystals that are bonded in three dimensions, it lay typically 13% above single crystals' measured values and 50% above polycrystals', and one in ten was off by a factor of 2."}, "notes": ["The crystal is taken as perfectly ordered, and any mixing of its elements on one kind of site, as in a solid solution, would usually lower the conductivity, and greatly if their masses differ widely.", "The conductivity is a mean over directions, for the perfect lattice as it is at 0 K, whether or not that survives to this temperature.", "The force constants were fitted to the forces in 108 randomly displaced supercells, with Born charges found by perturbation theory in our DFT code with r²SCAN.", "The strongest bonds set the cubic forces' share, which says little of a loosely held atom.", "The carriers' medians are weighted by the heat that each mode carries, and that of the free path needn't be the product of the other two. These medians follow whichever modes still carry the heat, so more scattering can raise them.", "Branches are counted from the lowest at each wavevector.", "The phonons' mesh has 3,969 wavevectors, and a listed mode's share of the heat is that of all its equivalent wavevectors together. The modes nearest Γ also stand for the longer waves that the mesh misses, so their shares, and those of the lowest frequencies, depend on the mesh. The four-phonon rates are sampled at random, so the lifetime and share of a mode that is scattered mostly that way can be far off.", "Tunnelling between branches is in the conductivity, and is left out of the shares of the heat and of the medians.", "The 4f levels of Tb, which scatter phonons and hold heat in a real crystal, are left out.", "Wavevectors q are in the reciprocal axes of the conventional cell.", "Our tests of these vibrations against measurement had no crystal with a partly filled 4f shell in the core.", "The remaining notes are on the crystal's structure and ground state.", "Tb is calculated as trivalent, with its 4f electrons held in the core, so their moment and levels are left out. Its PAW file is pslibrary's, regenerated with an added f projector that was set by agreement with VASP.", "The gap in r²SCAN+rVV10 is usually too narrow, but the 4f levels that are left out, above all Pr's and Tb's, can really lie inside a wide gap, and make the real one narrower still."], "caution": "Some of these results are doubtful; see the notes after them.", "structure": {"cell": {"a": 4.073, "c": 24.077}, "sites": [["Cs", "3a", 0, 0, 0], ["Tb", "3b", 0, 0, 0.5], ["S", "6c", 0, 0, 0.2279]], "relaxed_in": "r²SCAN+rVV10", "starting_structure": "a calculated one from the Materials Project"}, "values": {"conductivity_W_per_m_K": 1.8, "conductivity_by_axis_W_per_m_K": {"a": 2.0, "b": 2.0, "c": 1.4}, "isotopically_pure_conductivity_W_per_m_K": 1.8, "conductivity_in_100_nm_grains_W_per_m_K": 1.4, "conductivity_by_axis_within_one_100_nm_grain_W_per_m_K": {"a": 1.7, "b": 1.7, "c": 0.98}, "frequency_below_which_heat_is_carried_in_100_nm_grains_cm-1": {"50%": 56, "90%": 114}, "percent_of_heat_by_the_lowest_three_branches_in_100_nm_grains": 58, "lattice_thermal_diffusivity_mm2_per_s": 1.3, "isochoric_heat_capacity_MJ_per_m3_K": 1.42, "heat_carriers": {"median_free_path_nm": 12, "median_speed_km_per_s": 2.0, "median_lifetime_ps": 5.5, "percent_of_heat_capacity_that_carries_half_the_heat": 2.4}, "frequency_below_which_heat_is_carried_cm-1": {"50%": 48, "90%": 109}, "percent_of_heat_by_frequency_cm-1": {"0 to 20": 15, "20 to 40": 25, "40 to 60": 21, "60 to 80": 12, "80 to 100": 11, "100 to 120": 8, "120 to 140": 2, "140 to 160": 0, "160 to 180": 0, "180 to 200": 1, "over 200": 4}, "percent_of_heat_by_branch": {"1": 24, "2": 21, "3": 19, "4": 5, "5": 18, "6": 7, "7 to 12": 5}, "modes_that_carry_the_most_heat": [{"branch": 3, "at": "q = (1/21, 0, 0)", "equivalent_wavevectors": 6, "frequency_cm-1": 19, "speed_km_per_s": 4.2, "lifetime_ps": 34, "percent_of_heat": 3.5}, {"branch": 2, "at": "q = (1/21, 0, 1/3)", "equivalent_wavevectors": 6, "frequency_cm-1": 16, "speed_km_per_s": 2.5, "lifetime_ps": 67, "percent_of_heat": 2.3}, {"branch": 1, "at": "q = (0, 1/21, 1/3)", "equivalent_wavevectors": 6, "frequency_cm-1": 16, "speed_km_per_s": 2.6, "lifetime_ps": 65, "percent_of_heat": 2.3}, {"branch": 3, "at": "q = (0, 0, 1/3)", "equivalent_wavevectors": 2, "frequency_cm-1": 20, "speed_km_per_s": 4.2, "lifetime_ps": 54, "percent_of_heat": 2.2}, {"branch": 2, "at": "q = (1/21, 0, 0)", "equivalent_wavevectors": 6, "frequency_cm-1": 11, "speed_km_per_s": 2.6, "lifetime_ps": 42, "percent_of_heat": 1.6}, {"branch": 1, "at": "q = (1/21, 0, 1/3)", "equivalent_wavevectors": 6, "frequency_cm-1": 13, "speed_km_per_s": 1.9, "lifetime_ps": 76, "percent_of_heat": 1.5}, {"branch": 3, "at": "q = (0, 1/21, 1/3)", "equivalent_wavevectors": 6, "frequency_cm-1": 25, "speed_km_per_s": 3.9, "lifetime_ps": 17, "percent_of_heat": 1.4}, {"branch": 1, "at": "q = (1/21, 1/21, 1/3)", "equivalent_wavevectors": 12, "frequency_cm-1": 21, "speed_km_per_s": 2.5, "lifetime_ps": 23, "percent_of_heat": 1.2}], "heat_capacity_weighted_anharmonic_linewidth_percent_of_frequency": 3.9, "cubic_forces_at_classical_thermal_displacements_percent_of_harmonic": 29, "four_phonon_percent_of_heat_carrying_phonons_scattering": 20, "tunnelling_percent_of_conductivity": 5}, "ground_state": {"method": "r²SCAN+rVV10", "program": "our DFT code", "energy_above_hull_meV_per_atom": 0, "magnetic_order_without_4f_moments": "none"}, "notes_on_the_results": {"notes": ["The conductivity would be 36% higher without four-phonon scattering, and 4% lower in the relaxation-time approximation.", "Our own correction for the longest sound waves, which phono3py's mesh samples poorly, gives 7% of the conductivity.", "The grains' walls are taken to scatter every phonon. The conductivity in grains includes 0.09 W/(m K) of tunnelling, which was calculated again with the walls' scattering added to the modes' widths. The values by axis within one grain include tunnelling.", "Tunnelling isn't calculated again for the mean values without four-phonon scattering and with one isotope of each element, but is held at 0.09 W/(m K).", "By the fitted force constants, the lowest optical mode at Γ is 59 cm⁻¹, moving the atoms mostly perpendicular to c, with 62% of its kinetic energy on Cs and 33% on Tb; and the lowest mode of the waves that double the cell, at q = (0, 0, 3/2), is 39 cm⁻¹, moving the atoms mostly perpendicular to c, with 79% of its kinetic energy on Tb and 21% on S. Under 40 cm⁻¹ the fit can be off by tens of cm⁻¹, and can hide a weak instability. A mode can be low because its atoms are heavy, so these shares needn't show which atom is held most loosely.", "A separate calculation of its harmonic spectrum, by frozen waves, found no imaginary mode at its own wavevectors."]}, "run_times": {"this_property": ["Drawing of randomly displaced supercells: 1 s on 4 vCPUs (Intel Xeon).", "Our DFT code, r²SCAN+rVV10 single point, 46 runs: from 5 s (24 atoms, 12 k-points) to 24 s (32 atoms, 24 k-points) on 16 vCPUs (AMD EPYC), summing to 8.5 min.", "Our DFT code, r²SCAN+rVV10 single point, 66 runs: from 7 s (16 atoms, 2×2×2 k-mesh) to 26 s (28 atoms, 8 k-points) on 4 vCPUs (AMD EPYC), summing to 17 min.", "Our DFT code, r²SCAN DFPT permittivity and Born charges with their ground state (4 atoms, 196 k-points, 256-point k-mesh for the field's response in a reduced basis, 672-point k-mesh for the sum of the electric susceptibility): 2.7 min on 4 vCPUs (Intel Xeon).", "phono3py and FourPhonon, phonon Boltzmann transport with three-phonon scattering and randomly sampled four-phonon processes, after a fit of force constants to given forces (4 atoms, 3,969 three-phonon q-points): 3.9 min on 16 vCPUs (Intel Xeon).", "Together these used 4.6 vCPU-hours."]}}